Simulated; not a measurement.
{"formula": "ScZn11Al", "space_group": "C2/m", "property": "plasma frequency and Fermi velocity", "method": {"name": "r²SCAN", "program": "The DFT code and BoltzTraP2 26.3.1", "known_error": "In our tests on 28 metals, its plasma frequencies missed the measured ones by 13% in the median and were mostly too high, most of all in the magnets Fe and FeSn, at 1.7 and 2.6 times the measured."}, "notes": ["BoltzTraP2 interpolated the bands from 2390 irreducible k-points. The sums over the Fermi surface are at 300 K, without spin–orbit coupling. The plasma frequency is Drude's, unscreened. All electrons are taken to have one mean free path λ, which isn't calculated. Correlations that make electrons heavier are left out."], "structure": {"cell": {"a": 5.175, "b": 12.223, "c": 6.626, "beta": 112.64}, "sites": [["Sc", "2a", 0, 0, 0], ["Zn", "2d", 0, 0.5, 0.5], ["Zn", "4e", 0.25, 0.25, 0], ["Zn", "8j", 0.1043, 0.3919, 0.2133], ["Zn", "8j", 0.1762, 0.1767, 0.3507], ["Al", "2c", 0, 0, 0.5]], "relaxed_in": "r²SCAN", "starting_structure": "a calculated one from the Alexandria database"}, "values": {"plasma_frequency_eV": 5.54, "rms_fermi_velocity_1e5_m_per_s": 8.85, "resistivity_times_mean_free_path_1e-16_ohm_m2": 15.1, "lowest_plasma_frequency_eV": 5.01, "highest_plasma_frequency_eV": 6.39, "resistivity_times_mean_free_path_along_best_axis_1e-16_ohm_m2": 11.6, "resistivity_times_mean_free_path_along_worst_axis_1e-16_ohm_m2": 18.2}, "ground_state": {"method": "r²SCAN", "program": "dft", "energy_above_hull_meV_per_atom": 11, "magnetic_order": "none"}, "notes_on_the_results": {"notes": ["The plasma frequency is 6.39 eV along a, 5.13 along b and 5.01 normal to the ab plane, with a root mean square of 5.54. On their own k-mesh, these sums have 0.22 states per eV and atom at the Fermi level.", "The resistivity times λ is 11.6 × 10⁻¹⁶ Ω m² along a, 17.2 along b and 18.2 normal to the ab plane, with a harmonic mean of 15.1."]}, "run_times": {"this_property": ["r²SCAN single point with band energies, 7 runs (13 atoms, 240 k-points): from 12 s (bands at 124 k-points) to 63 s (bands at 2,390 k-points) on 16 vCPUs (AMD EPYC), summing to 3.0 min.", "BoltzTraP2, band interpolation and Boltzmann transport, 4 runs (13 atoms, 4 bands): from 10 s (124 irreducible k-points) to 35 s (2,390 irreducible k-points) on 4 vCPUs (Intel Xeon), summing to 67 s.", "Together these used 53 vCPU-minutes."]}}